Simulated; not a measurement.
{"material": "GaN with Mg on 18.8% of the cation sites and compensating vacancies on 6.25% of the N sites, stress-free", "series": ["Wurtzites with 9 Mg on cation sites and 3 anion vacancies, in a cell of 48 formula units, stress-free: the host changes", "GaN with 3n Mg on cation sites and n anion vacancies, in a cell of 48 formula units, stress-free: the number n changes", "GaN with 9 X on cation sites and 3 anion vacancies, in a cell of 48 formula units, stress-free: the element X changes"], "method": "Plane-wave PAW DFT in our DFT code, with static nuclei, in a neutral periodic cell of 48 formula units, Ga39Mg9N45. Structures were searched with the learned potential PET-MAD, which also proposed the steps, and relaxed on r²SCAN+rVV10's forces at the k-point (¼, ¼, ¼). Values in r²SCAN, PBEsol and LDA are each relaxed again in that functional, on its own lattice, and HSE06's are single points on the r²SCAN+rVV10 structures. Energies, gaps and charges are taken on four k-points that include Γ, after a search for lower electronic states, which also tries spin in the main method, and in the others if the gap is narrow. A gap is between the last filled and the first empty level there, a defect's included. The smooth cutoff is centred at 570 eV, or 510 eV in HSE06. The cell's size and c/a are free, and it keeps its hexagonal or cubic shape. The cations are in one fixed quasi-random arrangement. Coordinations are Hoppe's effective ones, with their weighted bond lengths. PET-MAD tried each compensating vacancy or guest anion on each site in turn, separately in each stress-free phase. The layered structure is the wurtzite's own cell, relaxed with each column's mean buckling held at zero, so it needn't be a minimum. Rock salt and zinc blende have a quasi-random arrangement of their own. Two cells' levels are lined up by the mean electrostatic potential at their N atoms. There is no vibrational, surface or interface energy.", "known_errors": ["The checks against measurements give mean differences, for r²SCAN+rVV10 unless another method is named. Our marks were set beforehand. A value's is in brackets, and changes between compositions or stresses have to be within 50% of their size, with 80% going the right way.", "The lattice constant a, against AlScN and GaScN films: 0.8% off on 13 values (mark 1%); the changes are 31% off; 9 of 9 go the right way. This met our marks.", "The ratio c/a, against AlScN, AlBN, GaScN and ZnMgO films: 0.9% off on 20 values (mark 1.5%); the changes are 33% off; 12 of 12 go the right way. This met our marks.", "The HSE06 gap, against AlScN, AlBN, AlYN and ZnMgO films: 12% off on 13 values (mark 10%); the changes are 39% off; 7 of 8 go the right way. This missed our marks.", "The dopant's share past which rock salt is lower than wurtzite, against where it first appears in films: 33% off on 4 values (mark 25%). This missed our marks. It's 49% against 35 to 40% in AlScN, 37% against 58% in ZnMgO, and 19% against 30% in AlCrN.", "Other dopants weren't checked, nor the effects of vacancies or strain.", "VASP's r²SCAN+rVV10 differs by 1% on 7 energies (of 339 meV per formula unit on average).", "In undoped crystals, on 33 energies (of 350 meV per formula unit on average), the differences from the RPA are 3% for r²SCAN+rVV10, 5% for r²SCAN, 9% for PBEsol, 6% for LDA and 4% for HSE06.", "A doped cell's stress-free phases are searched twice, the second time harder. So a lower form may remain.", "Another quasi-random arrangement of the dopants changed 36 energies between phases by 5% on average, and 27 meV per formula unit at most."], "doubts": ["Some of these results are doubtful; see the notes after them."], "energy_over_the_wurtzite_phase_meV_per_formula_unit": {"layered hexagonal (held flat)": {"r²SCAN+rVV10": 318.1, "r²SCAN": 329.8, "PBEsol": 302.7, "LDA": 311.9, "HSE06": 341.8, "methods_agree_on_the_sign": "yes"}, "rock salt": {"r²SCAN+rVV10": 440.1, "r²SCAN": 488.6, "PBEsol": 422.4, "LDA": 424.8, "HSE06": 500.9, "methods_agree_on_the_sign": "yes"}, "zinc blende": {"r²SCAN+rVV10": 39.9, "r²SCAN": 40.4, "PBEsol": 35.8, "LDA": 35.7, "HSE06": 44.9, "methods_agree_on_the_sign": "yes"}}, "lowest_of_these": {"r²SCAN+rVV10": "wurtzite", "r²SCAN": "wurtzite", "PBEsol": "wurtzite", "LDA": "wurtzite", "HSE06": "wurtzite"}, "changes": {"from": "GaN, stress-free", "the layered hexagonal (held flat) phase's energy over the wurtzite phase's, in meV per formula unit": {"r²SCAN+rVV10": -172.1, "r²SCAN": -165.6, "PBEsol": -165.4, "LDA": -175.1, "HSE06": -147.9, "methods_agree_on_the_sign": "yes"}, "the rock salt phase's energy over the wurtzite phase's, in meV per formula unit": {"r²SCAN+rVV10": -451.2, "r²SCAN": -458.5, "PBEsol": -438.1, "LDA": -455.8, "HSE06": -454.2, "methods_agree_on_the_sign": "yes"}, "the zinc blende phase's energy over the wurtzite phase's, in meV per formula unit": {"r²SCAN+rVV10": 26.2, "r²SCAN": 26.4, "PBEsol": 24.2, "LDA": 24.9, "HSE06": 26.0, "methods_agree_on_the_sign": "yes"}, "the wurtzite phase's gap, in eV": {"r²SCAN+rVV10": -1.52, "r²SCAN": -1.42, "PBEsol": -1.28, "LDA": -1.48, "HSE06": -1.72, "methods_agree_on_the_sign": "yes"}, "the wurtzite phase's last filled and first empty levels, in eV": {"HSE06": [-0.18, -1.9]}}, "phases": {"wurtzite": {"search": "PET-MAD relaxed 211 starts, of which 208 kept this phase, and r²SCAN+rVV10 refined 18.", "r²SCAN+rVV10": {"a_A": 3.235, "c_A": 5.215, "c_over_a": 1.612, "mean_u": 0.3863, "least_and_most_buckling_of_a_column_A": [0.01, 0.77], "volume_per_cation_site_A3": 23.64, "by_element": {"Ga": {"coordination": 3.8, "bond_A": 1.937, "bader_charge_e": 1.63}, "Mg": {"coordination": 3.5, "bond_A": 2.031, "bader_charge_e": 1.68}, "N": {"coordination": 3.9, "bond_A": 1.951, "bader_charge_e": -1.75}}}, "r²SCAN": {"a_A": 3.243, "c_A": 5.227}, "PBEsol": {"a_A": 3.241, "c_A": 5.228}, "LDA": {"a_A": 3.21, "c_A": 5.181}, "gap_eV": {"r²SCAN+rVV10": 0.85, "r²SCAN": 0.94, "PBEsol": 0.61, "LDA": 0.65, "HSE06": 1.54}, "lowest_sites_found": [{"what": "anion vacancy", "bonded_sites": ["Ga", "Ga", "Ga", "Mg"], "nearest_dopant_A": 2.0, "nearest_vacancy_A": 3.2}, {"what": "anion vacancy", "bonded_sites": ["Ga", "Ga", "Mg", "Mg"], "nearest_dopant_A": 2.0, "nearest_vacancy_A": 3.2}, {"what": "anion vacancy", "bonded_sites": ["Ga", "Ga", "Mg", "Mg"], "nearest_dopant_A": 2.0, "nearest_vacancy_A": 5.6}]}, "layered hexagonal (held flat)": {"r²SCAN+rVV10": {"a_A": 3.377, "c_A": 4.546, "c_over_a": 1.346, "mean_u": 0.5, "least_and_most_buckling_of_a_column_A": [0.0, 0.0], "volume_per_cation_site_A3": 22.45, "by_element": {"Ga": {"coordination": 3.9, "bond_A": 1.97, "bader_charge_e": 1.65}, "Mg": {"coordination": 3.7, "bond_A": 2.052, "bader_charge_e": 1.69}, "N": {"coordination": 4.0, "bond_A": 1.981, "bader_charge_e": -1.76}}, "moment_muB": 1.5}, "r²SCAN": {"a_A": 3.381, "c_A": 4.572}, "PBEsol": {"a_A": 3.382, "c_A": 4.569}, "LDA": {"a_A": 3.352, "c_A": 4.517}, "gap_eV": {"r²SCAN+rVV10": 0.0, "r²SCAN": 0.0, "PBEsol": 0.0, "LDA": 0.0, "HSE06": 0.25}, "last_filled_and_first_empty_levels'_shifts_from_the_wurtzite_phase_eV": {"HSE06": [0.4, -0.9]}}, "rock salt": {"search": "PET-MAD relaxed 219 starts, of which 210 kept this phase, and r²SCAN+rVV10 refined 7.", "r²SCAN+rVV10": {"a_A": 4.256, "volume_per_cation_site_A3": 19.27, "by_element": {"Ga": {"coordination": 5.1, "bond_A": 2.065, "bader_charge_e": 1.68}, "Mg": {"coordination": 5.9, "bond_A": 2.203, "bader_charge_e": 1.72}, "N": {"coordination": 5.4, "bond_A": 2.084, "bader_charge_e": -1.8}}}, "r²SCAN": {"a_A": 4.267}, "PBEsol": {"a_A": 4.27}, "LDA": {"a_A": 4.228}, "gap_eV": {"r²SCAN+rVV10": 1.44, "r²SCAN": 1.47, "PBEsol": 1.05, "LDA": 1.22, "HSE06": 2.13}, "last_filled_and_first_empty_levels'_shifts_from_the_wurtzite_phase_eV": {"HSE06": [0.32, 0.91]}, "lowest_sites_found": [{"what": "anion vacancy", "bonded_sites": ["Ga", "Ga", "Ga", "Ga", "Ga", "Ga"], "nearest_dopant_A": 4.8, "nearest_vacancy_A": 3.0}, {"what": "anion vacancy", "bonded_sites": ["Ga", "Ga", "Ga", "Ga", "Ga", "Ga"], "nearest_dopant_A": 3.7, "nearest_vacancy_A": 3.0}, {"what": "anion vacancy", "bonded_sites": ["Ga", "Ga", "Ga", "Ga", "Ga", "Ga"], "nearest_dopant_A": 3.7, "nearest_vacancy_A": 3.0}]}, "zinc blende": {"search": "PET-MAD relaxed 211 starts, of which 211 kept this phase, and r²SCAN+rVV10 refined 17.", "r²SCAN+rVV10": {"a_A": 4.556, "volume_per_cation_site_A3": 23.64, "by_element": {"Ga": {"coordination": 3.8, "bond_A": 1.939, "bader_charge_e": 1.61}, "Mg": {"coordination": 3.3, "bond_A": 2.006, "bader_charge_e": 1.67}, "N": {"coordination": 3.9, "bond_A": 1.949, "bader_charge_e": -1.73}}}, "r²SCAN": {"a_A": 4.566}, "PBEsol": {"a_A": 4.565}, "LDA": {"a_A": 4.521}, "gap_eV": {"r²SCAN+rVV10": 0.9, "r²SCAN": 0.97, "PBEsol": 0.6, "LDA": 0.67, "HSE06": 1.62}, "last_filled_and_first_empty_levels'_shifts_from_the_wurtzite_phase_eV": {"HSE06": [0.03, 0.1]}, "lowest_sites_found": [{"what": "anion vacancy", "bonded_sites": ["Ga", "Ga", "Mg", "Mg"], "nearest_dopant_A": 2.0, "nearest_vacancy_A": 4.6}, {"what": "anion vacancy", "bonded_sites": ["Ga", "Ga", "Mg", "Mg"], "nearest_dopant_A": 2.0, "nearest_vacancy_A": 7.2}, {"what": "anion vacancy", "bonded_sites": ["Ga", "Ga", "Mg", "Mg"], "nearest_dopant_A": 2.0, "nearest_vacancy_A": 4.6}]}}, "r²SCAN+rVV10_structure_of_the_wurtzite_phase": {"cell_A": [[9.706, 0.0, 0.0], [0.0, 11.207, 0.0], [0.0, 0.0, 10.43]], "fractional_positions": {"Ga": "0.9979 0.9986 0.0001; 0.1650 0.2521 0.0002; 0.9940 0.1630 0.2492; 0.1315 0.3994 0.2650; 0.9961 0.0047 0.5018; 0.1638 0.2465 0.5019; 0.9975 0.1669 0.7522; 0.1551 0.4115 0.7481; 0.0013 0.5011 0.0013; 0.1544 0.7547 0.0022; 0.9992 0.6707 0.2503; 0.1641 0.9181 0.2530; 0.9943 0.4993 0.5043; 0.1264 0.7698 0.5135; 0.9988 0.6654 0.7525; 0.1629 0.9199 0.7542; 0.4989 0.2540 0.0021; 0.3328 0.1684 0.2568; 0.5359 0.3980 0.2649; 0.5013 0.2448 0.5030; 0.3346 0.1700 0.7539; 0.3325 0.4943 0.9245; 0.5124 0.7206 0.0106; 0.5001 0.9204 0.2542; 0.5403 0.7646 0.5124; 0.5011 0.9254 0.7111; 0.8328 0.2512 0.0012; 0.6713 0.1632 0.2516; 0.6747 0.0046 0.4972; 0.8339 0.2541 0.5022; 0.6668 0.1697 0.7521; 0.8332 0.4176 0.7527; 0.6665 0.4938 0.0030; 0.8385 0.7518 0.0038; 0.8343 0.9148 0.2509; 0.6740 0.4990 0.5068; 0.8334 0.7504 0.5025; 0.6745 0.6653 0.7503; 0.8373 0.9156 0.7523", "Mg": "0.3084 0.0147 0.0117; 0.3288 0.0036 0.4973; 0.5118 0.4095 0.7495; 0.3287 0.6716 0.1820; 0.3338 0.4677 0.5289; 0.3315 0.6763 0.7518; 0.6923 0.0148 0.0109; 0.8328 0.4192 0.2470; 0.6683 0.6696 0.2510", "N": "0.9995 0.0006 0.1888; 0.1650 0.2491 0.1897; 0.9974 0.1673 0.4384; 0.1582 0.4161 0.4419; 0.9988 0.0028 0.6892; 0.1636 0.2470 0.6890; 0.9994 0.1659 0.9401; 0.1583 0.4141 0.9380; 0.0135 0.5074 0.1868; 0.1558 0.7569 0.1904; 0.9973 0.6643 0.4396; 0.1558 0.9168 0.4387; 0.9976 0.5011 0.6909; 0.1570 0.7560 0.6887; 0.9995 0.6641 0.9385; 0.1590 0.9132 0.9382; 0.3324 0.0024 0.2035; 0.4999 0.2463 0.1922; 0.3315 0.1778 0.4401; 0.5094 0.4152 0.4431; 0.3317 0.0006 0.7038; 0.5006 0.2389 0.6857; 0.3328 0.1784 0.9397; 0.5018 0.4172 0.9473; 0.5028 0.7627 0.1830; 0.5075 0.9156 0.4455; 0.3260 0.4969 0.7209; 0.5105 0.7559 0.6928; 0.3316 0.6643 0.9664; 0.6667 0.9990 0.1999; 0.8331 0.2439 0.1868; 0.6698 0.1679 0.4401; 0.8345 0.4168 0.4440; 0.6734 0.0022 0.6904; 0.8339 0.2514 0.6912; 0.6640 0.1765 0.9370; 0.8356 0.4179 0.9424; 0.6554 0.5008 0.1855; 0.8405 0.7535 0.1879; 0.6711 0.6633 0.4463; 0.8352 0.9157 0.4412; 0.6763 0.5047 0.6912; 0.8368 0.7515 0.6897; 0.6746 0.6650 0.9378; 0.8380 0.9117 0.9362"}}, "notes_on_the_results": {"doubts": ["The search for electronic states lowered the layered phase by 0.05 eV a cell in r²SCAN+rVV10, 0.05 eV a cell in r²SCAN and 0.21 eV a cell in HSE06. The lower energy is used, but the atoms weren't relaxed again in that state.", "In r²SCAN+rVV10 the layered phase has almost no gap, for which these k-points are few."]}, "run_times": ["one phase's search with PET-MAD, and its r²SCAN+rVV10 relaxations in our DFT code, 6 runs (93 atoms): 583 to 2,525 s each on 8 vCPUs (AMD EPYC, AMD EPYC 9755, Intel Xeon).", "one route's r²SCAN+rVV10 relaxations and elastic bands in our DFT code, with starts and steps from PET-MAD (93 atoms): 1,042 s on 8 vCPUs (AMD EPYC 9755).", "r²SCAN+rVV10 single points in our DFT code, with a search for lower electronic states and Bader charges (93 atoms): 2,119 s on 8 vCPUs (AMD EPYC 9755).", "the phases, bands and saddle relaxed again in r²SCAN, in our DFT code, with steps from PET-MAD (93 atoms): 968 s on 8 vCPUs (Intel Xeon 6975P-C).", "r²SCAN single points in our DFT code, with a search for lower electronic states (93 atoms): 1,538 s on 8 vCPUs (AMD EPYC 9755).", "the phases, bands and saddle relaxed again in PBEsol, in our DFT code, with steps from PET-MAD (93 atoms): 498 s on 8 vCPUs (Intel Xeon 6975P-C).", "PBEsol single points in our DFT code, with a search for lower electronic states (93 atoms): 1,499 s on 8 vCPUs (AMD EPYC 9755).", "the phases, bands and saddle relaxed again in LDA, in our DFT code, with steps from PET-MAD (93 atoms): 393 s on 8 vCPUs (AMD EPYC 9755).", "LDA single points in our DFT code, with a search for lower electronic states (93 atoms): 1,621 s on 8 vCPUs (AMD EPYC 9755).", "HSE06 single points in our DFT code, with a search for lower electronic states (93 atoms): 175 s on one H100."]}